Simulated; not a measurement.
{"material": "amorphous Sn₆₇Zn₃₃ oxide", "nominal_atomic_percent": {"O": 62.55, "Sn": 25.09, "Zn": 12.36}, "how_its_cells_were_made": "The learned potential PET-MAD-S 1.6 cooled 6 melts of about 100 atoms (starting temperature 3300 to 3600 K) at 72 to 230 K/ps, with its pressure corrected to DFT's, to 45% of their starting temperature, and then to 300 K in a few ps. VASP, in r²SCAN+rVV10 without spin, then relaxed each glass's atoms and volume at 0 K. Springs kept the hot anions from pairing. So fast a quench leaves more disorder than a real glass has, and the composition may really crystallise or unmix.", "cell": "Number 4 of 6. One cell's values scatter about the glass's.", "atoms_in_the_cell": {"O": 62, "Sn": 25, "Zn": 12}, "structure": {"method": "A learned potential's quench, last relaxed in r²SCAN+rVV10 by our DFT code.", "cubic_cell_side_angstrom": 10.793, "positions_angstrom": {"O": [[1.42, 6.81, 9.83], [4.19, 3.42, 1.83], [2.1, 2.72, 5.61], [1.62, 10.23, 4.42], [6.96, 8.61, 2.58], [1.07, 2.82, 10.7], [4.69, 4.82, 5.23], [8.7, 2.68, 10.66], [8.33, 0.55, 8.36], [5.77, 7.31, 4.97], [5.13, 9.87, 4.14], [0.58, 0.38, 1.49], [7.78, 8.54, 8.36], [6.31, 4.12, 0.33], [7.43, 1.1, 3.45], [10.48, 9.58, 6.77], [4.7, 1.82, 5.14], [5.59, 9.98, 6.94], [3.95, 4.11, 10.1], [6.09, 1.49, 1.4], [10.44, 4.57, 5.5], [5.51, 3.47, 7.58], [2.07, 5.45, 5.1], [4.65, 6.63, 10.32], [3.54, 0.99, 2.91], [7.58, 6.63, 0.17], [4.22, 8.75, 1.29], [6.74, 5.61, 8.73], [8.41, 3.61, 8.39], [0.27, 7.59, 4.22], [9.89, 7.54, 1.5], [6.12, 1.41, 9.48], [0.62, 5.16, 2.75], [3.35, 9.22, 9.53], [10.71, 1.46, 7.76], [1.1, 2.52, 2.83], [6.29, 9.35, 10.32], [3.06, 2.28, 8.08], [5.25, 7.52, 7.82], [9.34, 6.25, 8.8], [9.81, 5.01, 0.31], [0.53, 4.2, 8.39], [6.58, 3.49, 3.49], [3.03, 4.93, 7.64], [9.88, 9.0, 10.12], [7.68, 4.35, 5.63], [9.18, 2.98, 2.66], [8.18, 5.96, 3.52], [8.57, 10.72, 0.83], [2.89, 8.02, 6.43], [2.89, 10.67, 6.67], [3.17, 7.61, 3.78], [8.28, 7.02, 6.24], [3.61, 1.1, 0.07], [8.03, 9.76, 5.62], [9.69, 9.92, 3.19], [5.52, 6.2, 2.59], [2.86, 6.12, 1.38], [9.96, 1.5, 4.92], [1.46, 8.42, 1.42], [0.42, 7.16, 6.9], [7.74, 1.68, 6.17]], "Sn": [[7.79, 9.97, 3.68], [2.2, 3.61, 9.28], [4.66, 5.23, 1.07], [8.1, 10.03, 9.78], [2.88, 7.74, 0.07], [4.98, 8.18, 3.05], [8.04, 4.71, 10.16], [3.52, 0.12, 4.72], [9.4, 0.46, 6.59], [5.04, 2.47, 10.74], [8.1, 1.77, 1.5], [1.07, 5.34, 6.88], [1.12, 8.69, 5.67], [10.32, 6.84, 10.41], [3.94, 9.2, 7.66], [5.14, 2.17, 3.13], [6.39, 7.45, 9.57], [7.01, 2.21, 7.93], [6.45, 5.38, 4.35], [6.74, 8.39, 6.48], [3.91, 3.29, 6.39], [10.42, 9.5, 1.32], [1.11, 3.86, 4.24], [1.55, 6.91, 2.81], [8.34, 2.77, 4.53]], "Zn": [[4.84, 5.24, 8.47], [10.13, 2.62, 9.21], [3.74, 6.54, 5.4], [2.16, 1.48, 1.33], [0.0, 3.72, 1.44], [8.16, 5.3, 7.27], [9.55, 7.88, 7.6], [9.59, 6.32, 4.74], [8.05, 7.03, 1.98], [0.3, 0.72, 3.46], [1.66, 1.32, 7.15], [4.6, 10.25, 0.11]]}}, "density": {"method": "The volume that VASP's r²SCAN+rVV10 gave after the learned potential's quench.", "known_error": "It was 4% from the measured density (root mean square) in 45 oxide glasses and dense films.", "g_per_cm3": 6.27}, "thermal_conductivity": {"method": "Calculated by the harmonic theory of Allen and Feldman, in r²SCAN+rVV10 without spin, by our plane-wave PAW DFT code. That relaxed the cell's atoms again at its volume, to 0.003 eV/Å, and found its force constants by perturbation theory, at 500 eV and Γ. They were interpolated to 4×4×4 wavevectors, with the long-ranged forces of the Born charges. A mode's diffusivity sums its couplings to the others by the heat flux, and we gave that sum's delta function a Gaussian's standard deviation of 1 meV, which is four spacings of the lower half of the modes. The modes have Bose–Einstein statistics, and the structure is frozen at every temperature. Anharmonicity, the long free paths of sound waves, any electrons' heat and a film's interfaces are left out.", "known_error": "It usually reads low, and it failed its check on films. For about 55 bulk oxide glasses at room temperature, it gave a median 0.8 of the measured value, and 0.65 to 1.1 for eight in ten. About a quarter of those were measured as diffusivities, which we multiplied by our own heat capacities. For 19 oxide and nitride films the median was 0.8 too, but that range was 0.5 to 1.6, and it predicted the changes between one laboratory's films no better than assuming none. In–Zn and In–Ga–Zn oxides read 0.45 to 0.75, and no oxide of Hf or Zr could be checked. Other temperatures are nearly unchecked, and the cold values can be much lower still, as Si₃N₄'s was at 100 K.", "at_300_k_w_per_m_k": 0.767, "along_x_y_and_z_at_300_k_w_per_m_k": [0.779, 0.761, 0.76], "by_temperature_w_per_m_k": {"100 K": 0.422, "150 K": 0.558, "200 K": 0.653, "250 K": 0.719, "300 K": 0.767, "400 K": 0.825, "500 K": 0.858, "600 K": 0.877}}, "dielectric_response": {"method": "Perturbation theory in r²SCAN+rVV10 by our DFT code, on a shifted 2×2×2 mesh, with the ions' part from the harmonic modes at Γ. One soft mode can dominate that part in a cell.", "known_error": "These weren't themselves checked against measurements. In 356 oxide cells both constants were a median 2% above those of a method in VASP, whose static constant erred by about 25% against measured oxides. That one was 1.6 to 1.8 times too high for five of nine films with much La or Zr, and only 0.4 to 0.6 of the four highest measured constants, those of Nb₂O₅, SrTa₂O₆, LaLuO₃ and a bismuth borate.", "electronic_dielectric_constant": 4.24, "static_dielectric_constant": 15.5, "mean_born_charges_e": {"O": -2.04, "Sn": 3.97, "Zn": 2.29}}, "notes_on_the_results": {"remarks": ["2 of the 6 melts showed Bragg peaks at first, and ended amorphous only when cooled again, faster."]}, "run_times": ["r²SCAN+rVV10 relaxation, perturbation theory with a field and Allen–Feldman sums in our DFT code (99 atoms): 628 s on 16 vCPUs (AMD EPYC)."]}